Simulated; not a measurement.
{"formula": "La7FeBr12", "space_group": "R-3", "property": "relaxed structure and formation energy", "method": {"name": "r²SCAN+rVV10", "program": "dft"}, "notes": ["A learned potential took the relaxation's first steps, and DFT finished it. No distortion of lower symmetry was looked for, except any that an order of spins or orbitals brings, so the crystal may be unstable against one.", "The hull is built from a list of measured and predicted phases of these elements, in the same method. Most of those were relaxed by a learned potential and then loosely by DFT, which in a few left the potential's cell as it was.", "In our tests the cohesive energies of 22 transition metals missed by 0.4 eV per atom on average, and a compound carries its elements' errors in proportion.", "A label such as La1 counts that element's sites, in the structure's order.", "Our list of phases has no other structure of this formula, so none was compared.", "Its gap is called direct or indirect in the zone of the magnetic cell, which is twice as large as the crystal's primitive cell and folds its bands.", "Without a U, the gap in r²SCAN+rVV10 of a compound with moments on an open d shell can be several times too narrow.", "r²SCAN+rVV10 can choose the wrong magnetic order, or give one to a crystal that really has none."], "caution": "Some of these results are doubtful; see the notes after them.", "structure": {"cell": {"a": 15.275, "c": 10.163}, "sites": [["La", "3a", 0, 0, 0], ["La", "18f", 0.0427, 0.1626, 0.3378], ["Fe", "3b", 0, 0, 0.5], ["Br", "18f", 0.0257, 0.5881, 0.1627], ["Br", "18f", 0.0507, 0.1912, 0.8486]], "relaxed_in": "r²SCAN+rVV10", "before_relaxation": {"source": "a calculated one from the Alexandria database", "space_group": "R-3", "cell": {"a": 15.479, "c": 11.091}, "sites": [["La", "3a", 0, 0, 0], ["La", "18f", 0.0377, 0.1629, 0.3584], ["Fe", "3b", 0, 0, 0.5], ["Br", "18f", 0.0229, 0.585, 0.153], ["Br", "18f", 0.0408, 0.1673, 0.8337]]}}, "values": {"formation_energy_eV_per_atom": -1.844, "energy_above_hull_meV_per_atom": 44, "cohesive_energy_eV_per_atom": 4.46, "band_gap_eV": 0.36, "gap_is_direct": false, "least_direct_gap_eV": 0.37, "density_g_per_cm3": 4.82, "volume_Å3_per_atom": 34.23, "magnetic_order": "antiferromagnetic", "kind_of_order_is_decided_in_this_method": false, "net_moment_μB_per_formula_unit": 0.0, "dimensions_of_bonding": 3, "is_polar": false, "nearest_neighbours_Å": {"La–Fe": 2.77, "La–Br": 3.03}, "neighbours": {"La1": "6 Br at 3.04 Å [LaBr₆ octahedron, angles 83 to 97°]", "La2": "1 Fe at 2.77 Å, 5 Br at 3.03 to 3.15 Å and 2 La at 3.86 Å", "Fe": "6 La at 2.77 Å [octahedron]", "Br1": "3 La (1 at 3.03, 1 at 3.05 and 1 at 3.15 Å)", "Br2": "3 La (1 at 3.04, 1 at 3.09 and 1 at 3.10 Å)"}, "lowest_mixture_of_other_formulas": [{"formula": "La6FeBr10", "space_group": "P4_1", "share_of_atoms": 0.85, "formation_energy_eV_per_atom": -1.854}, {"formula": "La2Br5", "space_group": "P2_1/m", "share_of_atoms": 0.117, "formation_energy_eV_per_atom": -2.213, "structure_is_from": "the Materials Project"}, {"formula": "LaBr", "space_group": "P6_3/mmc", "share_of_atoms": 0.033, "formation_energy_eV_per_atom": -1.605, "structure_is_by_analogy": true}], "energy_above_that_mixture_meV_per_atom": 44}, "notes_on_the_results": {"notes": ["Through its 6 Br, La1 shares edges with 6 La. Through its 5 Br, La2 shares edges with 2 La, and corners with 6 La (La–Br–La 77 to 178°). That count leaves out Fe.", "The formation energy is relative to double hcp La, ferromagnetic bcc Fe and solid Br₂.", "The magnetic order is undecided, since the states that were compared may fill their orbitals differently."], "on_the_method": {"known_error": "On compounds with a large volume per atom in our tests, it missed measured formation enthalpies by 0.06 eV per atom and volumes by 1.7% on average. Its competing phases and elements may have used any of our builds. Put on one zero, their energies agreed within 0.13 meV per atom in nine of ten, but about one magnetic run in fifty ended in another state."}}, "run_times": {"relaxation_and_ground_state": ["The learned potential PET-OMat, first guess at the structure, which DFT may not use (20 atoms): 10 s on 4 vCPUs (AMD EPYC).", "r²SCAN+rVV10 single point, 20 runs (spin-polarised): from 9 s (20 atoms, 3×3×3 k-mesh, light settings) to 50 s (20 atoms, 162 k-points) on 16 vCPUs, summing to 7.7 min.", "r²SCAN+rVV10 single point (20 atoms, 3×3×3 k-mesh, light settings): 17 s on 4 vCPUs (AMD EPYC).", "r²SCAN+rVV10 relaxation, 4 runs (spin-polarised): from 30 s (20 atoms, 3×3×3 k-mesh, 6 steps) to 1.8 min (40 atoms, 18 k-points, 6 steps) on 16 vCPUs (AMD EPYC), summing to 4.7 min.", "r²SCAN+rVV10 single point with band energies, 2 runs (40 atoms, 32 k-points, spin-polarised): 2.2 min (bands at 38 k-points) and 3.0 min (bands at 87 k-points) on 16 vCPUs (AMD EPYC).", "Together these used 4.7 vCPU-hours."]}}